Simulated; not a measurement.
{"formula": "Sr4CuZnW2O12", "space_group": "P4/m", "property": "phonon spectrum", "method": {"name": "harmonic phonons by finite displacements in r²SCAN", "program": "Our DFT code for the forces and phonopy 4.13 for the interpolation, with our own scripts for the force constants and sums", "known_error": "In our tests of r²SCAN, 11 of 136 crystals with a measured structure had an imaginary mode, and in 7 crystals whose lowest mode was at 20i to 73i cm⁻¹, VASP's lay within 9 cm⁻¹ of it."}, "notes": ["The force constants are from frozen waves at 6 distinct wavevectors, on a superlattice that is at least 10 Å across.", "The LO–TO splitting is from Born charges and ε∞ found by perturbation theory in our DFT code with PBEsol+U, on the crystal as relaxed in PBEsol+U, with a U of 7 eV on Cu and 6.2 eV on W, so the longitudinal modes and the highest frequency are less sure than the rest.", "The zone's boundary is listed only where a wave doubles the cell.", "The dispersion's lines are in the reciprocal axes of the conventional cell, and run from Γ up to the wave that doubles the primitive cell. A point with * is interpolated, which is least sure for the lowest branches, and can make a real mode imaginary. At ζ = 0 the longitudinal modes have their shift for that direction.", "A negative frequency is an imaginary one.", "The values leave out spin–orbit coupling.", "The remaining notes are on the crystal's structure and ground state.", "r²SCAN can choose the wrong magnetic order, or give one to a crystal that really has none."], "caution": "Some of these results are doubtful; see the notes after them.", "values": {"has_imaginary_modes": true, "most_imaginary_frequency_cm-1": -212, "most_imaginary_at": "X", "highest_frequency_cm-1": 846, "optical_frequencies_at_gamma_cm-1": [54, 54, 79, 79, 97, 99, 99, 107, 122, 122, 131, 131, 137, 140, 140, 140, 150, 155, 167, 188, 189, 189, 216, 216, 218, 219, 219, 247, 247, 265, 270, 270, 281, 295, 295, 306, 348, 348, 395, 395, 434, 435, 435, 446, 466, 490, 581, 586, 590, 597, 597, 617, 625, 625, 730, 818, 846], "frequencies_at_zone_boundary_cm-1": {"X": [-212, 65, 76, 76, 89, 96, 98, 98, 100, 107, 116, 118, 123, 126, 134, 139, 144, 155, 156, 156, 160, 169, 171, 191, 196, 198, 208, 218, 223, 235, 243, 256, 258, 274, 275, 280, 297, 303, 346, 350, 382, 399, 416, 417, 429, 442, 447, 449, 458, 538, 580, 582, 604, 608, 641, 657, 726, 771, 818, 836], "R": [-212, 62, 73, 83, 91, 94, 94, 95, 96, 103, 108, 110, 118, 133, 147, 152, 152, 158, 160, 165, 169, 170, 171, 190, 198, 205, 206, 217, 221, 225, 227, 247, 249, 258, 263, 282, 304, 311, 339, 345, 408, 412, 414, 418, 421, 426, 448, 460, 465, 528, 538, 550, 616, 641, 641, 657, 733, 776, 817, 836], "M": [45, 45, 80, 82, 83, 83, 95, 97, 102, 105, 106, 124, 124, 133, 134, 134, 139, 139, 164, 165, 166, 181, 205, 205, 209, 209, 223, 223, 241, 246, 255, 255, 258, 269, 292, 292, 364, 366, 384, 384, 384, 395, 396, 396, 434, 434, 465, 465, 558, 575, 591, 595, 595, 602, 631, 631, 742, 751, 797, 824], "Z": [51, 51, 53, 53, 97, 101, 108, 108, 114, 115, 115, 121, 125, 125, 127, 127, 140, 146, 146, 148, 148, 159, 164, 181, 196, 203, 203, 216, 226, 226, 255, 255, 270, 274, 274, 275, 314, 314, 318, 318, 417, 417, 422, 422, 434, 442, 451, 462, 489, 586, 592, 592, 597, 597, 625, 625, 731, 732, 823, 843], "A": [82, 82, 86, 87, 89, 89, 96, 99, 102, 103, 104, 127, 128, 128, 137, 137, 161, 162, 162, 163, 163, 164, 182, 184, 215, 215, 219, 219, 241, 246, 267, 267, 279, 283, 283, 294, 354, 355, 384, 385, 385, 387, 387, 395, 450, 450, 456, 456, 536, 558, 584, 595, 595, 622, 630, 630, 751, 762, 794, 823]}, "dispersion_cm-1": {"(ζ, 0, 0)": {"ζ = 0": [0, 0, 0, 54, 54, 79, 79, 97, 99, 99, 107, 122, 122, 131, 137, 140, 140, 140, 145, 150, 155, 167, 188, 189, 204, 216, 216, 218, 219, 237, 247, 253, 265, 270, 270, 281, 295, 306, 347, 348, 395, 395, 420, 434, 435, 435, 446, 466, 490, 581, 586, 590, 597, 608, 617, 625, 730, 744, 818, 846], "ζ = 1/4*": [-70, 41, 73, 77, 86, 86, 90, 92, 97, 105, 110, 113, 116, 123, 133, 134, 136, 140, 152, 156, 164, 171, 185, 196, 198, 207, 208, 218, 223, 236, 244, 254, 262, 269, 273, 283, 288, 320, 321, 361, 377, 401, 407, 430, 433, 441, 443, 447, 466, 556, 581, 586, 605, 612, 631, 647, 729, 756, 816, 843], "ζ = 1/2": [-212, 65, 76, 76, 89, 96, 98, 98, 100, 107, 116, 118, 123, 126, 134, 139, 144, 155, 156, 156, 160, 169, 171, 191, 196, 198, 208, 218, 223, 235, 243, 256, 258, 274, 275, 280, 297, 303, 346, 350, 382, 399, 416, 417, 429, 442, 447, 449, 458, 538, 580, 582, 604, 608, 641, 657, 726, 771, 818, 836]}, "(ζ, ζ, 0)": {"ζ = 0": [0, 0, 0, 54, 54, 79, 79, 97, 99, 99, 107, 122, 122, 131, 137, 140, 140, 140, 145, 150, 155, 167, 188, 189, 204, 216, 216, 218, 219, 237, 247, 253, 265, 270, 270, 281, 295, 306, 347, 348, 395, 395, 420, 434, 435, 435, 446, 466, 490, 581, 586, 590, 597, 608, 617, 625, 730, 744, 818, 846], "ζ = 1/4*": [38, 61, 76, 84, 88, 91, 94, 99, 102, 105, 109, 119, 119, 125, 131, 136, 149, 150, 153, 162, 163, 164, 187, 194, 199, 208, 212, 220, 234, 238, 249, 262, 265, 267, 278, 286, 314, 332, 336, 362, 375, 395, 421, 422, 429, 446, 450, 452, 469, 564, 574, 582, 589, 609, 616, 637, 742, 764, 816, 840], "ζ = 1/2": [45, 45, 80, 82, 83, 83, 95, 97, 102, 105, 106, 124, 124, 133, 134, 134, 139, 139, 164, 165, 166, 181, 205, 205, 209, 209, 223, 223, 241, 246, 255, 255, 258, 269, 292, 292, 364, 366, 384, 384, 384, 395, 396, 396, 434, 434, 465, 465, 558, 575, 591, 595, 595, 602, 631, 631, 742, 751, 797, 824]}, "(0, 0, ζ)": {"ζ = 0": [0, 0, 0, 54, 54, 79, 79, 97, 99, 99, 120, 122, 122, 131, 131, 137, 140, 140, 140, 155, 158, 188, 189, 189, 211, 216, 216, 218, 219, 219, 247, 247, 265, 270, 270, 281, 295, 295, 348, 348, 395, 395, 432, 435, 435, 444, 446, 466, 490, 581, 586, 597, 597, 607, 625, 625, 723, 730, 818, 846], "ζ = 1/4*": [27, 27, 52, 70, 70, 82, 82, 103, 105, 105, 123, 123, 130, 130, 130, 131, 132, 137, 137, 153, 160, 180, 180, 186, 204, 204, 204, 217, 225, 225, 251, 251, 267, 272, 272, 279, 300, 300, 337, 337, 404, 404, 431, 431, 433, 443, 448, 465, 489, 584, 586, 597, 597, 602, 625, 625, 726, 732, 820, 845], "ζ = 1/2": [51, 51, 53, 53, 97, 101, 108, 108, 114, 115, 115, 121, 125, 125, 127, 127, 140, 146, 146, 148, 148, 159, 164, 181, 196, 203, 203, 216, 226, 226, 255, 255, 270, 274, 274, 275, 314, 314, 318, 318, 417, 417, 422, 422, 434, 442, 451, 462, 489, 586, 592, 592, 597, 597, 625, 625, 731, 732, 823, 843]}}, "density_of_states": {"bin_width_cm-1": 50, "percent_of_modes": [1, 11, 16, 12, 10, 9, 4, 4, 9, 4, 1, 5, 5, 0, 2, 2, 3], "percent_imaginary": 0.7}, "mean_frequency_cm-1": null, "zero_point_energy_meV_per_atom": null, "vibrational_entropy_J_per_K_mol_atoms": null, "isochoric_heat_capacity_J_per_K_mol_atoms": null}, "structure": {"cell": {"a": 5.481, "c": 8.268}, "sites": [["Sr", "4i", 0, 0.5, 0.2506], ["Cu", "1a", 0, 0, 0], ["Zn", "1d", 0.5, 0.5, 0.5], ["W", "1b", 0, 0, 0.5], ["W", "1c", 0.5, 0.5, 0], ["O", "2g", 0, 0, 0.2688], ["O", "2h", 0.5, 0.5, 0.2331], ["O", "4j", 0.2165, 0.2948, 0], ["O", "4k", 0.1939, 0.7093, 0.5]], "relaxed_in": "r²SCAN", "starting_structure": "a calculated one from the Materials Project"}, "ground_state": {"method": "r²SCAN", "program": "our DFT code", "energy_above_hull_meV_per_atom": 20, "magnetic_order": "antiferromagnetic"}, "notes_on_the_results": {"notes": ["There are imaginary modes at 2 of the 6 wavevectors that were calculated. The lowest calculated mode is 212i cm⁻¹ at X. It has 96% of its kinetic energy on O, and moves the atoms mostly perpendicular to c. O moves furthest. So the crystal would distort at 0 K, unless zero-point motion prevents it. Heat can make such a structure stable, which harmonic phonons can't show.", "The optical frequencies at Γ are without the shift of the longitudinal modes, which takes none above the highest.", "The sums over the modes don't count as values, since they need every mode to be real. With every imaginary mode, which is 0.7% of all, taken as a real one of the same size, the sums over the zone give a mean frequency of 306 cm⁻¹, a zero-point energy of 57.0 meV per atom, and at 298 K an entropy of 24.1 and a heat capacity of 20.2 J/(K·mol of atoms). The lowest gap in the spectrum runs from 657 to 723 cm⁻¹.", "The forces are those of its calculated antiferromagnetic order at 0 K.", "The remaining notes are on the crystal's structure and ground state.", "Without a U, the gap in r²SCAN of a compound with moments on an open d shell can be several times too narrow."]}, "run_times": {"this_property": ["Our DFT code, r²SCAN single point, 86 runs (spin-polarised): from 51 s (40 atoms, 128 k-points) to 7.9 min (80 atoms, 64 k-points) on 16 vCPUs (AMD EPYC), summing to 6.6 h.", "Our DFT code, PBEsol+U single point, 2 runs (40 atoms, 3×3×3 k-mesh, spin-polarised): 26 to 41 s each on 4 vCPUs (AMD EPYC).", "Our DFT code, PBEsol+U single point (40 atoms, 75 k-points, spin-polarised): 20 s on 16 vCPUs (AMD EPYC).", "Our DFT code, PBEsol+U search for the lowest filling of the orbitals (40 atoms, 9 k-points, spin-polarised, light settings): 2.4 min on 4 vCPUs (AMD EPYC).", "Our DFT code, PBEsol+U relaxation (40 atoms, 3×3×3 k-mesh, spin-polarised, 6 steps): 23 s on 16 vCPUs (AMD EPYC).", "Our DFT code, PBEsol+U single point with band energies, 2 runs (40 atoms, 75 k-points, spin-polarised): 24 s (bands at 8 k-points) and 37 s (bands at 26 k-points) on 16 vCPUs (AMD EPYC).", "Our DFT code, PBEsol+U DFPT permittivity and Born charges with their ground state (40 atoms, 32 k-points, further k-points of its own for the field's response, spin-polarised): 2.0 min on 16 vCPUs (AMD EPYC).", "phonopy, phonon spectrum and thermal properties from given force constants (20 atoms): 7 s on 4 vCPUs (Intel Xeon).", "phonopy, phonon density of states from given force constants (20 atoms): 2 s on 4 vCPUs (Intel Xeon).", "phonopy, phonon dispersion from given force constants (20 atoms): 2 s on 4 vCPUs (Intel Xeon).", "Together these used 106 vCPU-hours."]}}